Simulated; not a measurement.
{"material": "amorphous Ge₂₅Te₇₅", "nominal_atomic_percent": {"Ge": 25.0, "Te": 75.0}, "how_its_cells_were_made": "A learned potential (a NEP) cooled 6 melts of about 100 atoms (starting temperature 1200 K) at 0.7 K/ps, under 0.3 GPa, and another, PET-MAD, annealed them. VASP, in r²SCAN+rVV10 without spin, then relaxed each glass's atoms and volume at 0 K. The melts were cooled under a load, which was chosen to bring six trial glasses near their measured densities. So fast a quench leaves more disorder than a real glass has, and the composition may really crystallise or unmix.", "cell": "Number 3 of 6. One cell's values scatter about the glass's.", "atoms_in_the_cell": {"Ge": 25, "Te": 75}, "structure": {"method": "A learned potential's quench, last relaxed in r²SCAN+rVV10 by our DFT code.", "cubic_cell_side_angstrom": 15.082, "positions_angstrom": {"Ge": [[0.91, 12.22, 1.04], [14.68, 4.98, 5.39], [2.33, 10.99, 9.62], [4.76, 2.69, 12.95], [12.09, 2.42, 7.31], [12.07, 9.8, 5.79], [14.23, 3.1, 11.65], [5.49, 10.2, 11.27], [11.21, 12.28, 9.15], [6.78, 7.45, 9.12], [10.44, 6.17, 6.8], [14.74, 12.66, 7.71], [6.06, 5.5, 0.24], [11.17, 3.53, 4.24], [9.3, 10.08, 11.67], [3.1, 5.92, 7.81], [6.31, 3.61, 8.03], [3.04, 13.4, 6.83], [1.28, 0.01, 9.7], [12.25, 8.71, 13.89], [13.03, 10.04, 10.92], [12.96, 4.99, 14.58], [2.03, 7.68, 4.67], [6.69, 12.31, 2.1], [3.33, 4.18, 4.09]], "Te": [[12.27, 12.42, 6.6], [7.29, 12.4, 8.89], [2.92, 2.98, 11.1], [9.96, 9.33, 4.31], [4.75, 9.82, 8.8], [5.6, 12.36, 4.53], [1.54, 11.06, 6.84], [8.08, 12.32, 5.73], [2.17, 6.01, 13.92], [14.4, 5.56, 12.41], [6.87, 4.64, 5.75], [8.26, 6.79, 0.89], [9.19, 0.2, 2.89], [14.59, 9.41, 13.08], [11.44, 0.41, 14.6], [10.65, 10.69, 14.48], [5.34, 1.19, 7.75], [4.06, 7.14, 0.51], [3.13, 7.34, 11.65], [1.18, 5.8, 3.07], [0.09, 7.5, 6.48], [8.48, 3.28, 9.54], [9.37, 10.27, 8.7], [12.33, 7.12, 0.85], [11.87, 8.33, 7.94], [9.5, 14.38, 9.06], [14.78, 12.89, 10.29], [2.15, 3.81, 6.59], [1.02, 1.5, 12.72], [6.86, 8.54, 2.46], [6.09, 0.85, 11.64], [3.24, 13.32, 0.7], [9.19, 5.91, 9.51], [9.24, 12.24, 2.32], [3.32, 13.26, 13.02], [2.87, 9.77, 3.36], [13.06, 1.84, 4.94], [9.45, 3.09, 2.39], [3.52, 0.12, 3.88], [0.14, 3.08, 9.23], [9.14, 14.9, 5.86], [13.18, 4.64, 8.23], [5.5, 1.72, 4.95], [7.09, 12.23, 11.75], [9.72, 3.14, 6.43], [13.99, 3.48, 1.26], [5.79, 3.3, 1.65], [11.45, 12.02, 12.09], [13.92, 9.45, 4.0], [12.82, 11.79, 2.89], [10.72, 4.37, 13.45], [1.4, 7.29, 9.31], [3.23, 10.48, 12.63], [14.3, 0.45, 15.06], [3.58, 13.51, 9.61], [6.26, 14.56, 0.84], [4.28, 7.35, 5.96], [11.69, 2.37, 11.66], [11.98, 14.98, 2.19], [5.69, 10.35, 0.7], [8.68, 14.09, 14.57], [0.72, 14.9, 6.85], [1.16, 9.6, 1.18], [11.34, 7.95, 11.56], [3.54, 2.47, 0.24], [14.4, 12.82, 14.18], [4.99, 5.3, 9.62], [7.02, 8.12, 11.74], [1.76, 2.16, 3.13], [6.45, 4.67, 12.91], [12.4, 0.49, 9.0], [8.39, 7.54, 5.74], [12.04, 5.97, 4.41], [0.07, 13.18, 3.33], [8.36, 1.38, 13.11]]}}, "density": {"method": "The volume that VASP's r²SCAN+rVV10 gave after the learned potential's quench.", "known_error": "It was about 4% under the measured density in 32 chalcogenide glasses and films.", "g_per_cm3": 5.51}, "thermal_conductivity": {"method": "Calculated by the harmonic theory of Allen and Feldman, in r²SCAN+rVV10 without spin, by our plane-wave PAW DFT code. That relaxed the cell's atoms again at its volume, to 0.003 eV/Å, and found its force constants by perturbation theory, at 300 eV and Γ. They were interpolated to 4×4×4 wavevectors. The long-ranged forces of the Born charges are left out in this cell, where the filled and empty levels at that k-point, which may be a defect's, lie within 0.5 eV, and the levels there are smeared by 0.05 eV. A mode's diffusivity sums its couplings to the others by the heat flux, and we gave that sum's delta function a Gaussian's standard deviation of 0.27 meV, which is four spacings of the lower half of the modes. The modes have Bose–Einstein statistics, and the structure is frozen at every temperature. Anharmonicity, the long free paths of sound waves, any electrons' heat and a film's interfaces are left out.", "known_error": "It usually reads low, and it failed its check on changes. For about 35 chalcogenide glasses and films at room temperature, it gave a median of about 0.75 of the measured value, and 0.6 to 1.15 for eight in ten. Most bulk selenides read about 0.7, as did Ge₂Sb₂Te₅, the best-measured film, while one laboratory's films and two Te-rich glasses mostly read high. It followed the changes among bulk Ge–Ga–Se glasses, but among like tellurides it did worse than assuming none. Other temperatures are unchecked, and many such glasses soften or crystallise below 600 K.", "at_300_k_w_per_m_k": 0.121, "along_x_y_and_z_at_300_k_w_per_m_k": [0.128, 0.125, 0.11], "by_temperature_w_per_m_k": {"100 K": 0.115, "150 K": 0.119, "200 K": 0.12, "250 K": 0.121, "300 K": 0.121, "400 K": 0.121, "500 K": 0.122, "600 K": 0.122}}, "run_times": ["r²SCAN+rVV10 relaxation, perturbation theory and Allen–Feldman sums in our DFT code (100 atoms): 2,786 s on 16 vCPUs (AMD EPYC)."]}